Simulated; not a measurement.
{"film": "amorphous Ga–Zn oxide (Ga:Zn = 1:1)", "defect": "one added Cl", "series": "Added Cl atoms in amorphous Ga–Zn oxide (Ga:Zn = 1:1), from site to site", "method": "Plane-wave PAW DFT in our DFT code, at the one k-point (¼, ¼, ¼) and at the film's own fixed lattice. r²SCAN found the structures, with the middle of a smooth cutoff at 330 eV in the searches and then at 540 eV. HSE06, DD-PBE0 and HISS are single points at those structures, at 510 eV. DD-PBE0 has 1/ε∞ = 0.306 of exact exchange, by the film's calculated ε∞, and HISS is a double range-separated hybrid. An even number of electrons was relaxed without spin, and then tested for a lower magnetic state in r²SCAN, but not in the hybrids. \"HSE06, relaxed\" is no single point, but has each structure converged again in HSE06. At each charge DFT relaxed starting structures about the site. Where a first round of those gave a form of the wanted sort, with an even number of electrons, a learned potential proposed more. The lowest form of that sort was taken, which needn't be the lowest in the cell. Where hops were searched, it then settled, step by step, into any lower minimum that it reaches with its charge kept, either over less than 0.2 eV or, if that minimum is no hop away, by a way no higher than its lowest hop. The film wasn't annealed about it. Only the ion Cl⁻ was searched, between the film's atoms or in the place of an O that it pushes out. The first starts lay within about 3.5 Å of the chosen O, and were followed wherever they relaxed to. A formation energy has the Fermi level at the same method's conduction edge, counts Cl from ½Cl₂ at rest, and has Kumagai and Oba's correction for a charge's images. The edges are from a 2×2×2 mesh through Γ. Electrons that spread over more than a quarter of the atoms are the band's, and give no value. Atoms' charges and spins, lengths and harmonic wavenumbers are r²SCAN's, the last with all but the defect's own atoms held. A free energy adds the ideal gases, those atoms' modes and an O₂'s spin states, less the chosen O's three modes for each O of the film that those atoms include or replace, and no other change in the film's vibrations or edges. To see whether the glass itself had relaxed, each of r²SCAN's forms was undone and relaxed, which can miss a gain. A form one hop away wasn't, and may include one. It's the end of a hop that was recorded, and others may end lower. In, Ga and Zn count as bonded to O, F or N within 2.65, 2.35 and 2.5 Å, and to Cl within 0.35 more. Two anions are bonded within 2.1 Å, or 2.3 with Cl. A metal's count of O leaves out an added O₂. Its bond to O is broken or made if it passes that length by 0.15 Å on both sides. Coordinates are in Å from the middle of the defect's anions, or from the O that has most of a lone hole, as are a form's distances to the chosen site and to other forms. The film's change leaves out any atom that is added or taken out, with its bonds.", "film's_making": "The film is modelled by 8 cubic, periodic and stoichiometric cells of 162 atoms, with no surface and no hydrogen of their own. A learned potential cooled each from a melt, at 10 K/ps from 1,900 to 700 K, at no pressure. r²SCAN relaxed the cells to zero pressure, though a cube keeps a shear stress of about 1 GPa, and aged them: it put a vacancy (neutral, and +2) or a proton at each O, or a hydride beside each metal atom, relaxed, undid that and relaxed again, and kept any form that was over 0.04 eV lower with no O–O or metal–metal bond. A wider search can still find lower ones. A sputtered or ALD film isn't made so, and its structure may differ.", "known_errors": "At 30 sites of ten such defects in three compositions, r²SCAN's search was repeated with up to twice the starts and other random shakes. Of their 55 forms, 51 kept their energy within 0.05 eV. The other four differed by 0.3 to 0.5 eV (20 to 35% of r²SCAN's mean gap), two each way, so a search can miss a lower form. In cells four times as large, relaxed again in r²SCAN at the lower cutoff and with no new search, 55 formation energies moved by 0.13 eV, and 39 levels by 0.12 (root mean squares; both about 9% of that gap). Those of charged added O, of two holes and of two trapped electrons moved by up to 0.5. At the same structures, 16 r²SCAN levels differed in VASP by 0.04 eV, and 47 formation energies by 0.08 (root mean squares; 3 and 6% of that gap).", "lab_check": "No energy or level of this defect in an amorphous film was compared with a measurement, so those and their trends with composition are unchecked. In crystals, the enthalpies of making ZnCl₂, GaCl₃ and InCl₃ from their metals' oxides and Cl₂, with O₂ given off, were compared with measured ones, at 298 K and with r²SCAN's harmonic modes. HSE06's were 0.06 eV off for each Cl (a root mean square; 25% of these small enthalpies), within our bar of 0.2 eV, r²SCAN's 28%, DD-PBE0's 24% and HISS's 9%. HSE06's changes between metals were off by 12% of the measured changes, within our bar of 50%. None has dispersion, which would lower these open crystals, so errors may cancel there. HSE06's gap of amorphous InGaZnO₄ is 21% under measured ones, and DD-PBE0's and HISS's are 8 to 9% over.", "cell": {"atoms": "Ga36 Zn36 O90", "side_Å": 12.61, "film's_density_g/cm³": 5.17}, "site": "cell 1, site 138, an O that was chosen at random, apart from its cell's others", "cell's_gap_eV": {"r²SCAN": 1.7, "HSE06": 2.92, "DD-PBE0": 4.19, "HISS": 3.87, "HSE06, relaxed": 2.95}, "calculated_static_permittivity_in_the_correction": 10.8, "charges": [{"charge": "−1", "starting_structures": "54", "it_is": "a chloride ion", "its_anions": [{"atom": "Cl", "its_metals_(and_how_many_O_each_has)": "Zn at 2.49 Å (3 O), Zn at 2.54 Å (5 O), Zn at 2.54 Å (3 O), Zn at 2.66 Å (3 O)", "Bader_charge_e": -0.67}], "from_the_chosen_site_Å": 2.32, "film's_change": {"furthest_move": "O by 0.96 Å", "move_over_0.5_Å": "7 O, 4 Zn and 1 Ga", "bonds_broken": "1 Ga–O and 5 Zn–O", "bonds_made": "3 Ga–O and 2 Zn–O"}, "atoms_within_3.5_Å_xyz": "Cl 0.00 0.00 0.00; Zn 1.94 -1.46 0.58; Zn 1.50 1.84 0.90; Zn -2.12 0.49 -1.32; Zn -0.89 0.53 2.45; O 2.18 1.32 -1.24; O -1.02 -1.37 2.36; O -2.78 -0.95 -0.23; O -2.04 2.15 -0.29; Zn -1.73 -2.33 0.71; Ga 2.21 -0.30 -2.19; O 2.12 -1.95 -1.30; O 2.77 -0.02 1.56; O 0.70 1.59 2.80; O 0.69 -0.39 -3.20", "its_own_atoms'_wavenumbers_cm⁻¹": [238, 194, 148], "formation_energy_eV": {"r²SCAN": -1.11, "HSE06": -0.99, "DD-PBE0": -1.53, "HISS": -1.33, "HSE06, relaxed": -1.01}, "of_which_the_images'_correction_in_r²SCAN_eV": 0.09, "to_add_for_a_free_energy_eV": {"against": "1 bar of Cl₂"}}], "notes": ["At charge −1, the film doesn't go back once the defect is undone, but in r²SCAN stays 0.26 eV over where it began."], "note_on_the_runs": "A run of rough relaxations has up to four, with the time of all and the steps of the longest.", "run_times": ["rough r²SCAN relaxations of a search, in our DFT code, 18 runs (162 to 163 atoms): 52 to 2,303 s each on 4 vCPUs (AMD EPYC, Intel Xeon).", "relaxations with a learned potential, and not DFT (163 atoms): 4 s on one shared H100.", "r²SCAN relaxation and single point, in our DFT code, 3 runs (162 to 163 atoms): 142 to 473 s each on 8 vCPUs (AMD EPYC, Intel Xeon).", "single points in HSE06, DD-PBE0, HISS, with the search for lower states, in our DFT code, 2 runs (162 to 163 atoms): 41 to 48 s each on one H100.", "HSE06 relaxation and single point, in our DFT code, 2 runs (162 to 163 atoms): 20 to 27 s each on one H100.", "r²SCAN force constants by finite differences, in our DFT code, 2 runs (162 to 163 atoms): 166 to 533 s each on 8 vCPUs (AMD EPYC, Intel Xeon).", "the molecule Cl₂ in each method, with its modes, in our DFT code (2 atoms): 325 s on 8 vCPUs (Intel Xeon).", "single points in r²SCAN, HSE06, DD-PBE0, HISS, with the search for lower states, in our DFT code (162 atoms): 133 s on one H100.", "single points in HSE06, with the search for lower states, in our DFT code (162 atoms): 36 s on one H100."]}